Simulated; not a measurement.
{"formula": "Ba2RuO5(OH)", "space_group": "Cm", "property": "refractive index and optical absorption", "method": {"name": "r²SCAN by independent particles, moved to HSE06's gap, without excitons, local fields, phonons or spin–orbit coupling", "program": "dft", "known_error": "We have no test on magnets, and in our tests on 54 other crystals with direct gaps over 1.2 eV, it missed the refractive index measured below the gap by 3% on average."}, "notes": ["The onsets share the error of HSE06's gap. In our one test on a magnet of a 4d or 5d metal HSE06's gap was about 2 eV wider than the measured one, and in 44 magnetic insulators of 3d metals it missed by 0.7 eV on average.", "The remaining notes are on the crystal's structure and ground state.", "r²SCAN can choose the wrong magnetic order, or give one to a crystal that really has none."], "caution": "Some of these results are doubtful; see the notes after them.", "structure": {"cell": {"a": 8.009, "b": 8.941, "c": 5.482, "beta": 133.36}, "sites": [["Ba", "4b", 0, 0.2383, 0], ["Ru", "2a", 0.4962, 0, 0.4972], ["O", "2a", 0.2482, 0, 0.4412], ["O", "2a", 0.3758, 0, 0.0773], ["O", "2a", 0.7207, 0, 0.9507], ["O", "2a", 0.819, 0, 0.6008], ["O", "4b", 0.003, 0.2877, 0.498], ["H", "2a", 0.8191, 0, 0.4242]], "relaxed_in": "r²SCAN", "starting_structure": "a calculated one from the Alexandria database"}, "values": {"refractive_index_at_long_wavelengths": 2.4, "electronic_permittivity": 5.78, "refractive_index_at_589_nm": 2.46, "refractive_index_at_589_nm_by_polarisation": {"at 5° from a": 2.22, "along b": 2.57, "nearly perpendicular to the ab plane": 2.58}, "birefringence_at_long_wavelengths": 0.315, "birefringence_at_589_nm": 0.362, "abbe_number": null, "onset_of_direct_absorption_at_1_per_μm_eV": 1.41, "onset_above_band_gap_eV": 0.0, "onset_of_direct_absorption_at_10_per_μm_eV": 2.29, "direct_absorption_at_589_nm_per_μm": 1.3, "efficiency_of_an_ideal_solar_cell_0.5_μm_thick_by_direct_absorption_percent": 29.8}, "ground_state": {"method": "r²SCAN", "program": "dft", "energy_above_hull_meV_per_atom": 29, "magnetic_order": "antiferromagnetic"}, "notes_on_the_results": {"notes": ["Every transition is moved up by 1.15 eV, which makes the least direct gap 1.41 eV, as in HSE06. That is also its band gap.", "The transition across r²SCAN's least direct gap is forbidden or nearly so: its Kane energy 2|p|²/m is under 0.01 eV. No transition at that point up to 3.0 eV higher has a mean Kane energy of 1 eV.", "Up to 8 eV, the mean ε₂, smoothed by 0.1 eV, has 5 peaks, of which the lowest in energy and the most prominent are 2.2 at 1.5 eV, 7.5 at 3.5 eV, 5.5 at 4.1 eV and 3.0 at 6.6 eV.", "Light of 589 nm lies above the direct gap, so the index there is the real part of a complex one, which we haven't tested and which can change fast with the wavelength. The mean index rises by 0.3350 from 656 to 486 nm, for an Abbe number of 4.4, which doesn't count, since the crystal absorbs at or near those wavelengths.", "Sunlight (AM1.5G) offers 32.5 mA/cm² above the band gap of 1.41 eV, of which a film 500 nm thick on a mirror, with no reflection at its front, absorbs 29.1. With only the radiative loss of a perfect absorber with that gap, a film's efficiency would be 29.8%. That is as uncertain as the absorption near the edge.", "The shift exceeds the gap that it corrects, so the strength of the absorption near the edge is uncertain. Where that absorption is strong, the index is uncertain too, even at long wavelengths. In a magnet one shift for all transitions is crude, and those within an ion's own shell, which colour many such crystals, are missing.", "HSE06 can hold up moments and open a false gap in a compound of a 4d or 5d metal that is really a metal, as many ruthenates and molybdates are.", "The remaining notes are on the crystal's structure and ground state.", "Without a U, the gap in r²SCAN of a compound with moments on an open d shell can be several times too narrow.", "The ground state leaves out spin–orbit coupling, which is strong on Ru, and can change or remove the moments, and with them the order and any gap."]}, "run_times": {"this_property": ["HSE06 single point with band energies (20 atoms, 30 k-points, bands at 4 k-points, spin-polarised): 94 s on 16 vCPUs (Intel Xeon).", "r²SCAN single point with independent-particle optics (20 atoms, 300 k-points, 150-point k-mesh for the optics, 164 bands, k·p interpolation between the k-points, spin-polarised): 3.6 min on 16 vCPUs (Intel Xeon).", "r²SCAN single point with independent-particle optics (20 atoms, 300 k-points, 1 k-point for the optics, 54 empty bands, spin-polarised): 4.1 min on 16 vCPUs (Intel Xeon).", "Together these used 2.5 vCPU-hours."]}}